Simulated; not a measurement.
{"formula": "K3NpCl6", "space_group": "P2_1/c", "property": "relaxed structure and formation energy", "method": {"name": "r²SCAN+U (U = 1 eV on Np)", "program": "dft", "known_error": "On 18 oxides and halides of Np and Pu in our tests, each left out of the fit of its elements' energies, it missed measured formation enthalpies by 0.04 eV per atom on average, but, partly against estimated enthalpies, it put some halides 0.05 to 0.27 too low."}, "notes": ["A learned potential took the relaxation's first steps, and DFT finished it. No distortion of lower symmetry was looked for, except any that an order of spins or orbitals brings, so the crystal may be unstable against one.", "The values with spin–orbit coupling rest on a further run, with no atom moved and the spins started along c. All the others leave it out.", "The hull is built from a list of measured and predicted phases of these elements, in the same method. Most of those were relaxed by a learned potential and then loosely by DFT, which in a few left the potential's cell as it was.", "The energies of the metals with a U, and of O₂, F₂ and Cl₂, each have a shift that is fitted to measured formation enthalpies.", "In our tests on halides, partly against estimated enthalpies, the method favoured trivalent Np too much, by up to 0.25 eV per atom, which bears on the energy above the hull.", "A label such as K1 counts that element's sites, in the structure's order.", "The formation energy is relative to bcc K, Np's fitted energy and Cl₂'s fitted energy.", "Our list of phases has no other structure of this formula, so none was compared.", "The moments on neptunium are the spins alone, without the orbital moment, which opposes the spin and is usually as large or larger. The real moments on neptunium, and their order, may be quite different, or they may vanish.", "Neptunium has no stable isotope, so this crystal is radioactive.", "The formation energy isn't corrected for spin–orbit coupling.", "In our tests on NpO₂ and PuO₂, the gap in r²SCAN+U was 0.9 to 1.4 eV too narrow (against the measured gaps in McCleskey et al., J. Appl. Phys. 113, 013515, 2013).", "With spin–orbit coupling a gap in r²SCAN+U is usually too narrow, so it needn't be nearer the real one than the gap without.", "r²SCAN+U can choose the wrong magnetic order, or give one to a crystal that really has none."], "caution": "Some of these results are doubtful; see the notes after them.", "values": {"formation_energy_eV_per_atom": -2.326, "energy_above_hull_meV_per_atom": 28, "band_gap_eV": 2.85, "gap_is_direct": true, "least_direct_gap_eV": 2.85, "density_g_per_cm3": 2.91, "volume_Å3_per_atom": 32.34, "magnetic_order": "ferromagnetic", "kind_of_order_is_decided_in_this_method": false, "net_moment_μB_per_formula_unit": 4.0, "band_gap_with_spin_orbit_eV": 2.7, "dimensions_of_bonding": 3, "is_polar": false, "nearest_neighbours_Å": {"Np–Cl": 2.75, "K–Cl": 3.05}, "neighbours": {"K1": "6 Cl (2 at 3.05, 2 at 3.10 and 2 at 3.11 Å) [KCl₆ octahedron, angles 84 to 96°]", "K2": "7 Cl (6 at 3.15 to 3.38 and 1 at 3.87 Å) [1 more Cl at 4.03 Å]", "Np": "6 Cl (2 at 2.75 and 4 at 2.76 Å) [NpCl₆ octahedron]", "Cl1": "1 Np at 2.75 Å and 4 K (3 at 3.05 to 3.38 and 1 at 3.87 Å)", "Cl2": "1 Np at 2.76 Å and 3 K (1 at 3.10, 1 at 3.19 and 1 at 3.36 Å)", "Cl3": "1 Np at 2.76 Å and 3 K (1 at 3.11 and 2 at 3.15 Å)"}, "lowest_mixture_of_other_formulas": [{"formula": "K2NpCl5", "space_group": "Pnma", "share_of_atoms": 0.8, "formation_energy_eV_per_atom": -2.386, "structure_is_by_analogy": true}, {"formula": "KCl", "space_group": "Fm-3m", "share_of_atoms": 0.2, "formation_energy_eV_per_atom": -2.226, "structure_is_from": "the Materials Project"}], "energy_above_that_mixture_meV_per_atom": 28}, "structure": {"cell": {"a": 7.453, "b": 8.043, "c": 12.981, "beta": 123.79}, "sites": [["K", "2a", 0, 0, 0], ["K", "4e", 0.2149, 0.0794, 0.7468], ["Np", "2d", 0.5, 0, 0.5], ["Cl", "4e", 0.1396, 0.1824, 0.4341], ["Cl", "4e", 0.2543, 0.7131, 0.4237], ["Cl", "4e", 0.4042, 0.0635, 0.2656]], "relaxed_in": "r²SCAN+U (U = 1 eV on Np)", "before_relaxation": {"source": "a calculated one from the Alexandria database", "space_group": "P2_1/c", "cell": {"a": 7.576, "b": 8.041, "c": 13.172, "beta": 123.37}, "sites": [["K", "2a", 0, 0, 0], ["K", "4e", 0.2122, 0.0719, 0.7409], ["Np", "2d", 0.5, 0, 0.5], ["Cl", "4e", 0.1497, 0.1807, 0.4405], ["Cl", "4e", 0.2465, 0.7214, 0.4188], ["Cl", "4e", 0.3991, 0.0608, 0.2684]]}}, "notes_on_the_results": {"notes": ["The magnetic order is undecided, since the lowest states are too close to rank with confidence. The spins lie 7.5 Å or more apart and hardly couple, so they would be paramagnetic at all but the lowest temperatures.", "Occupations of the f shells' natural orbitals, out of 1 for each spin, with U = 1 eV on Np: Np, majority 1.00 × 4, 0.04 × 2, 0.01 and minority 0.04 × 2, 0.03, 0.01 × 3, 0.00. These 5f orbitals are found without spin–orbit coupling, which would mix them, so the real states are combinations of them.", "The electrons with a U may settle in several states, and this is the lowest that a search found in this cell.", "The band gap is direct, at the zone-boundary point k = (0.5, 0, 0). Both edges of the gap belong to the majority spin. The valence bands are as high at Γ, to within 0.01 eV. Here k is in the reciprocal axes of the conventional cell."]}, "run_times": {"relaxation_and_ground_state": ["The learned potential PET-OMat, first guess at the structure, which DFT may not use (20 atoms): 8 s on 4 vCPUs (AMD EPYC).", "r²SCAN+U single point, 5 runs (20 atoms, spin-polarised): from 42 s (8 k-points, light settings) to 4.1 min (18 k-points) on 4 vCPUs (Intel Xeon), summing to 8.0 min.", "r²SCAN+U single point, 11 runs (spin-polarised): from 9 s (20 atoms, 24 k-points, light settings) to 2.8 min (20 atoms, 72 k-points) on 16 vCPUs, summing to 11 min.", "r²SCAN+U search for the lowest filling of the orbitals, 2 runs (20 atoms, 4 k-points, spin-polarised, light settings): 29 s to 5.7 min each on 4 vCPUs (Intel Xeon).", "r²SCAN+U relaxation (20 atoms, 18 k-points, spin-polarised, 6 steps): 2.3 min on 16 vCPUs (Intel Xeon).", "r²SCAN+U single point with band energies, 3 runs (20 atoms, spin-polarised): from 17 s (12 k-points, bands at 16 k-points) to 83 s (72 k-points, bands at 29 k-points) on 16 vCPUs, summing to 2.5 min.", "r²SCAN+U+SOC single point with band energies, 2 runs (20 atoms, 12 k-points): 2.0 min (bands at 16 k-points) and 24 min (with a search for the band edges over many further k-points) on 16 vCPUs.", "Together these used 12 vCPU-hours."]}}